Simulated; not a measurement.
{"formula": "LaIrAs", "space_group": "P6_3/mmc", "property": "relaxed structure and formation energy", "method": {"name": "r²SCAN", "program": "our DFT code", "known_error": "On compounds other than oxides and halides in our tests, it missed measured formation enthalpies by 0.06 eV per atom and volumes by 1.6% on average. Its competing phases and elements may have used any of our builds. Put on one zero, their energies agreed within 0.13 meV per atom in nine of ten, but about one magnetic run in fifty ended in another state."}, "notes": ["A learned potential took the relaxation's first steps, and DFT finished it. No distortion of lower symmetry was looked for, except any that an order of spins or orbitals brings, so the crystal may be unstable against one.", "The values with spin–orbit coupling rest on a further run, with no atom moved. All the others leave it out. In our tests on six compounds, our DFT code and VASP differed by 0.01 eV per atom on average in the coupling's effect on the formation energy.", "The hull is built from a list of measured and predicted phases of these elements, in the same method. Most of those were relaxed by a learned potential and then loosely by DFT, which in a few left the potential's cell as it was.", "In our tests the cohesive energies of 22 transition metals missed by 0.4 eV per atom on average, and a compound carries its elements' errors in proportion.", "The states at the Fermi level are averaged over about 0.1 eV.", "The formation energy is relative to double hcp La, fcc Ir and black As (not its usual form)."], "structure": {"cell": {"a": 4.258, "c": 8.483}, "sites": [["La", "2a", 0, 0, 0], ["Ir", "2c", "1/3", "2/3", 0.25], ["As", "2d", "1/3", "2/3", 0.75]], "relaxed_in": "r²SCAN", "before_relaxation": {"source": "a calculated one from the Alexandria database", "space_group": "P6_3/mmc", "cell": {"a": 4.286, "c": 8.442}, "sites": [["La", "2a", 0, 0, 0], ["Ir", "2c", "1/3", "2/3", 0.25], ["As", "2d", "1/3", "2/3", 0.75]]}}, "values": {"formation_energy_eV_per_atom": -1.133, "energy_above_hull_meV_per_atom": 92, "cohesive_energy_eV_per_atom": 5.77, "band_gap_eV": 0.0, "states_at_fermi_level_per_eV_per_atom": 0.98, "unenhanced_sommerfeld_coefficient_mJ_per_K2_per_mol_of_atoms": 2.31, "density_g_per_cm3": 10.12, "volume_Å3_per_atom": 22.2, "magnetic_order": "none", "formation_energy_with_spin_orbit_eV_per_atom": -1.121, "band_gap_with_spin_orbit_eV": 0.0, "states_at_fermi_level_with_spin_orbit_per_eV_per_atom": 0.9, "dimensions_of_bonding": 3, "is_polar": false, "nearest_neighbours_Å": {"Ir–As": 2.46, "La–Ir": 3.25}, "neighbours": {"La": "6 Ir at 3.25 Å and 6 As at 3.25 Å [LaAs₆ octahedron, angles 82 to 98°]", "Ir": "3 As at 2.46 Å and 6 La at 3.25 Å [IrAs₃ trigonal plane]", "As": "3 Ir at 2.46 Å and 6 La at 3.25 Å"}, "lowest_mixture_of_other_formulas": [{"formula": "LaAs", "space_group": "Fm-3m", "share_of_atoms": 0.667, "formation_energy_eV_per_atom": -1.838, "structure_is_from": "the Materials Project"}, {"formula": "Ir", "share_of_atoms": 0.333}], "energy_above_that_mixture_meV_per_atom": 92}, "measured": ["Measured on LaIrAs (I41md): band gap 0 eV (a metal, no gap)."], "notes_on_the_results": {"notes": ["Through its 6 As, La shares faces with 2 La, edges with 6 La and 6 Ir, and corners with 12 La (La–As–La 136°) and 6 Ir. Through its 3 As, Ir shares edges with 6 La, and corners with 6 La and 6 Ir (Ir–As–Ir 120°).", "Another structure of this formula, one from the Materials Project in space group I4_1md, lies 36 meV per atom below the crystal. That structure has a formation energy of −1.169 eV per atom and 22.2 Å³ per atom, and is listed with 6 atoms in its primitive cell. On its own mesh of k-points, that structure's gap is zero in r²SCAN. The Materials Project or the COD lists a sample in that space group.", "No lower state came from starting with parallel or opposed spins. The first, coarse run had moments, which died in the relaxation."]}, "run_times": {"relaxation_and_ground_state": ["The learned potential PET-MAD, first guess at the structure, which DFT may not use (6 atoms): 12 s on 4 vCPUs (AMD EPYC).", "Our DFT code, r²SCAN single point, 12 runs: from 6 s (6 atoms, 320 k-points, light settings) to 29 s (12 atoms, 192 k-points, spin-polarised, light settings) on 4 vCPUs, summing to 3.1 min.", "Our DFT code, r²SCAN single point, 4 runs (12 atoms, 160 k-points, spin-polarised, light settings): 8 to 10 s each on 16 vCPUs (AMD EPYC), summing to 38 s.", "Our DFT code, r²SCAN relaxation, 3 runs (6 atoms, 4 steps): from 9 s to 12 s (both of those: 405 k-points, spin-polarised) on 16 vCPUs (AMD EPYC), summing to 30 s.", "Our DFT code, r²SCAN single point with band energies (6 atoms, 405 k-points, bands at 158 k-points): 14 s on 4 vCPUs (Intel Xeon).", "Our DFT code, r²SCAN single point with density of states (6 atoms, 196 k-points, 1,568-point k-mesh for the density of states): 11 s on 4 vCPUs (AMD EPYC).", "Our DFT code, r²SCAN+SOC single point with density of states (6 atoms, 196 k-points, 1,568-point k-mesh for the density of states): 12 s on 16 vCPUs (AMD EPYC).", "Together these used 36 vCPU-minutes."]}}